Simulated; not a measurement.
{"material": "amorphous SiO₂/largely crystalline HfO₂ with an oxide layer of 75% Pr and 25% Sc", "family": "dipole layers between amorphous silica and largely crystalline hafnia", "design": {"dopant": "Pr", "codopant": "Sc", "share": 25}, "added_cations_1e14_per_cm2": {"Pr": 5.44, "Sc": 1.81}, "method": "Learned potentials made this structure. NEP89 quenched the two films, and PET-MAD relaxed them, and then, with every mass set to 25 u, melted the middle of the stack at 5000 K, held it at 3200 K for 4.5 ps, cooled it to 1400 K in 9 ps and then to 100 K, and relaxed it. r²SCAN in our DFT code at 500 eV (PAW, Γ point, dipole correction) then relaxed it for up to 12 steps, towards 0.12 eV/Å. Atoms tagged 0 stayed where the potentials put them, and those tagged 2 moved as one body. The undoped stacks' and crystalline oxides' values were calculated beforehand in our DFT code, with the same PAW files. A threshold shift is the vacuum step of a blank, which is the same stack with a layer of HfO₂, less this stack's. The learned potential is poor for open 4f shells, so it melted La in place of Pr, and only the DFT relaxation tells the two apart. There Pr is trivalent, with its 4f electrons held in the core, so their levels are left out of the gap.", "check_against_measurements": "This method missed its check: for six elements, differences between mean shifts were 0.32 V off, where 0.25 was allowed and predicting no change gives 0.44. That supports a large change's direction, and not its size. The other quantities are unchecked. No measured shift was compared for Pr. Measured with Sc alone, in other stacks: −0.05 V for a whole film of its oxide, with fixed charge taken out (Adachi et al., ECS Transactions 11(4), 157, 2007).", "limits": "There is no silicon channel, gate metal or fixed charge, and the layer was put at the interface by hand. The potentials have no explicit long-range electrostatics. PET-MAD's energies favour large dipoles more than r²SCAN's do, so it probably exaggerates differences between layers. The slab's free faces can set its gap. The melt's height is fixed by an assumed volume for each oxide, which the added thickness mostly repeats.", "note": "This is one small glass. Its step scatters from glass to glass by 0.6 to 1.2 V, depending on the layer, so only the mean of many is a prediction. A state's shares are as our DFT code divides it among the atoms, and another division would give other shares.", "caution": "Some of these results are doubtful; see the notes after them.", "zero_of_the_shifts": "The blank only adds HfO₂ to HfO₂, which should shift nothing, yet its vacuum step lies 0.26 ± 0.05 V from that of the stack with no layer, for an unknown cause. So the zero of these shifts is unsure by about that much, and those from the blank were mostly more negative than the measured ones.", "threshold_shift_of_all_cells_V": {"mean": -0.651, "standard_error": 0.072, "cells": 128, "mean_from_the_stack_with_no_layer": -0.387}, "r2SCAN": {"vacuum_step_hafnia_less_silica_eV": -1.863, "slab_gap_eV": 3.88, "highest_filled_state_shares": {"O": 0.95, "Si": 0.04, "Hf": 0.0, "Sc": 0.0, "Pr": 0.01}, "lowest_empty_state_shares": {"O": 0.4, "Si": 0.0, "Hf": 0.6, "Sc": 0.0, "Pr": 0.0}, "threshold_shift_V": 0.24, "largest_force_left_eV_per_angstrom": 0.118, "dopants": {"Pr": {"effective_coordination_number": 5.67, "oxygen_bond_angstrom": 2.45, "share_of_its_oxygens_on_Si": 0.57, "share_of_its_oxygens_on_Hf": 0.47}, "Sc": {"effective_coordination_number": 4.39, "oxygen_bond_angstrom": 2.03, "share_of_its_oxygens_on_Si": 0.11, "share_of_its_oxygens_on_Hf": 0.67}}, "Si_O_Si_bridges": 43, "oxygens_on_one_Si": 11, "O_O_bonds": 0}, "structure_from_the_learned_potentials": {"cell_angstrom": [10.5, 10.5, 29.0], "elements": "O Si O Si O O O Si Si Si Si O O O O O O O Si O O O O O O O O Si Si O O O Si Si Si Si O O O O O Si O Si Si O O Si O O O Si Si Si O O Si O O O O O O O O O O Si Si O O Si O O O O Hf O Hf O Hf O O O O O O O Hf O O O O Hf O Hf Hf Hf Hf Hf O O O O O O O O Hf Hf O O O O O O O O Hf Hf O O Hf O Hf O O Hf O Hf O Hf O O Hf O Hf O Hf Hf O Hf O O Sc O Pr O O O O O O Pr O Sc Pr O Pr Pr O O O Pr", "tags": "11100011011101111000110011011101001011001111000111100000000100000100000112211211111112122112122122112222121111211122211212222222211211212212112211111111111111111111", "positions_angstrom": [[6.877, 7.167, 13.324], [2.108, 10.28, 14.398], [6.836, 2.277, 10.081], [8.991, 2.382, 6.255], [5.299, 9.043, 7.155], [9.316, 6.219, 5.17], [2.484, 0.035, 12.752], [9.177, 0.704, 11.267], [4.609, 7.704, 7.738], [1.49, 4.297, 11.237], [6.763, 2.073, 11.714], [1.892, 10.215, 10.077], [9.418, 9.768, 7.517], [0.222, 0.899, 11.713], [6.892, 5.636, 9.511], [0.998, 5.862, 11.645], [4.316, 5.155, 9.418], [3.86, 3.095, 8.043], [1.38, 1.75, 6.614], [6.755, 5.609, 5.162], [2.266, 3.813, 12.569], [4.914, 7.624, 9.321], [10.026, 8.776, 5.168], [5.055, 3.831, 5.903], [5.988, 3.267, 12.386], [8.898, 0.863, 9.697], [8.08, 2.36, 7.609], [5.436, 6.176, 9.907], [9.828, 5.424, 11.521], [9.274, 7.059, 11.922], [10.437, 7.407, 7.367], [8.369, 1.788, 12.181], [5.292, 5.45, 5.836], [2.692, 6.386, 6.186], [2.718, 0.967, 9.368], [8.342, 5.941, 8.795], [5.261, 6.277, 11.483], [9.42, 5.501, 9.899], [0.071, 2.704, 6.528], [8.96, 0.892, 5.551], [2.001, 4.24, 9.713], [1.416, 10.255, 11.589], [10.454, 3.748, 11.333], [9.821, 8.451, 11.393], [9.948, 10.167, 6.019], [8.339, 5.241, 7.354], [8.464, 3.611, 5.336], [7.602, 1.476, 8.892], [8.752, 9.673, 11.749], [0.745, 8.84, 12.077], [5.263, 7.99, 18.088], [4.161, 2.634, 6.521], [5.199, 0.071, 7.67], [8.218, 5.172, 5.735], [0.951, 0.298, 6.016], [2.693, 2.35, 5.849], [10.4, 7.28, 5.736], [2.547, 5.174, 7.28], [3.906, 0.121, 8.648], [10.204, 8.598, 9.828], [8.208, 7.57, 8.636], [5.4, 6.366, 7.202], [3.919, 6.022, 5.152], [6.625, 0.3, 8.377], [1.715, 1.569, 8.178], [3.173, 1.878, 10.6], [4.995, 1.237, 6.543], [9.597, 8.398, 8.367], [3.162, 4.442, 8.607], [3.12, 7.67, 7.08], [1.366, 6.71, 5.335], [5.363, 6.727, 13.008], [2.832, 5.835, 15.824], [1.772, 9.751, 23.843], [1.772, 6.254, 23.848], [2.42, 7.801, 18.752], [4.12, 4.365, 19.562], [1.77, 2.751, 23.844], [6.532, 9.632, 17.84], [10.444, 6.317, 19.951], [4.442, 0.982, 19.716], [10.013, 5.664, 15.553], [10.223, 4.25, 17.995], [3.184, 2.263, 18.751], [1.875, 8.741, 14.793], [4.177, 4.504, 21.834], [5.056, 6.253, 20.125], [9.426, 4.509, 21.833], [2.922, 8.002, 23.419], [5.543, 9.729, 20.119], [10.443, 9.664, 20.208], [9.43, 8.001, 21.835], [2.274, 4.652, 18.966], [2.919, 1.002, 23.416], [6.697, 1.004, 22.031], [8.555, 6.435, 14.304], [0.336, 9.752, 22.314], [5.587, 6.253, 22.318], [4.08, 8.192, 19.714], [9.283, 7.897, 19.638], [9.423, 1.008, 21.831], [1.452, 4.504, 22.029], [9.463, 9.756, 23.782], [9.461, 2.756, 23.784], [8.149, 2.709, 19.802], [9.464, 6.253, 23.79], [8.888, 8.415, 14.614], [10.445, 8.41, 17.869], [1.433, 9.669, 18.613], [9.035, 4.49, 19.718], [6.701, 4.505, 22.028], [1.842, 2.726, 16.502], [0.22, 1.022, 18.303], [8.118, 10.403, 18.743], [4.173, 1.003, 21.834], [7.024, 6.253, 23.847], [4.214, 9.754, 23.792], [3.492, 0.56, 14.831], [3.494, 1.578, 16.59], [8.168, 1.004, 23.416], [2.989, 10.021, 19.884], [4.214, 6.251, 23.787], [8.173, 8.002, 23.418], [1.456, 8.003, 22.028], [2.919, 4.501, 23.418], [7.02, 2.755, 23.845], [6.704, 8.002, 22.03], [5.583, 2.754, 22.318], [7.022, 9.752, 23.845], [9.293, 1.143, 19.763], [5.079, 0.631, 17.807], [5.584, 9.752, 22.319], [0.196, 2.809, 20.221], [7.808, 7.887, 18.147], [0.334, 2.754, 22.315], [7.079, 9.95, 15.985], [8.171, 4.504, 23.418], [1.448, 1.003, 22.027], [1.218, 2.902, 18.37], [0.336, 6.254, 22.318], [5.264, 2.783, 20.209], [6.572, 6.312, 18.579], [4.178, 8.009, 21.837], [4.21, 2.753, 23.786], [4.676, 4.892, 15.793], [7.884, 6.285, 20.13], [10.361, 2.812, 13.764], [5.015, 4.975, 17.886], [7.715, 4.745, 18.145], [4.646, 5.593, 13.895], [6.025, 0.702, 12.244], [9.058, 2.622, 15.469], [7.278, 5.5, 15.528], [9.609, 9.966, 16.064], [0.7, 0.59, 14.615], [8.71, 4.306, 16.434], [3.997, 2.239, 12.833], [4.524, 8.093, 13.317], [2.428, 6.794, 13.786], [1.196, 6.22, 17.414], [9.126, 4.949, 12.961], [2.304, 10.438, 17.082], [4.479, 2.993, 15.516], [6.595, 9.469, 13.734]]}, "structure_after_r2SCAN": {"cell_angstrom": [10.5, 10.5, 29.0], "elements": "O Si O Si O O O Si Si Si Si O O O O O O O Si O O O O O O O O Si Si O O O Si Si Si Si O O O O O Si O Si Si O O Si O O O Si Si Si O O Si O O O O O O O O O O Si Si O O Si O O O O Hf O Hf O Hf O O O O O O O Hf O O O O Hf O Hf Hf Hf Hf Hf O O O O O O O O Hf Hf O O O O O O O O Hf Hf O O Hf O Hf O O Hf O Hf O Hf O O Hf O Hf O Hf Hf O Hf O O Sc O Pr O O O O O O Pr O Sc Pr O Pr Pr O O O Pr", "tags": "11100011011101111000110011011101001011001111000111100000000100000100000112211211111112122112122122112222121111211122211212222222211211212212112211111111111111111111", "positions_angstrom": [[6.882, 7.333, 13.059], [2.07, 10.418, 14.387], [6.855, 2.365, 10.026], [8.991, 2.382, 6.255], [5.299, 9.043, 7.155], [9.316, 6.219, 5.17], [2.469, 0.119, 12.726], [9.172, 0.77, 11.237], [4.609, 7.704, 7.738], [1.488, 4.306, 11.234], [6.758, 2.184, 11.654], [1.885, 10.223, 10.061], [9.418, 9.768, 7.517], [0.217, 0.966, 11.672], [6.904, 5.639, 9.526], [1.016, 5.879, 11.644], [4.338, 5.149, 9.367], [3.86, 3.095, 8.043], [1.38, 1.75, 6.614], [6.755, 5.609, 5.162], [2.211, 3.782, 12.578], [4.92, 7.632, 9.312], [10.026, 8.776, 5.168], [5.055, 3.831, 5.903], [5.998, 3.369, 12.35], [8.901, 0.902, 9.669], [8.08, 2.36, 7.609], [5.437, 6.175, 9.872], [9.835, 5.45, 11.516], [9.321, 7.122, 11.926], [10.437, 7.407, 7.367], [8.352, 1.837, 12.154], [5.292, 5.45, 5.836], [2.692, 6.386, 6.186], [2.718, 0.972, 9.357], [8.342, 5.941, 8.795], [5.162, 6.262, 11.427], [9.438, 5.544, 9.898], [0.071, 2.704, 6.528], [8.96, 0.892, 5.551], [2.004, 4.273, 9.716], [1.415, 10.328, 11.568], [10.444, 3.775, 11.314], [9.835, 8.516, 11.367], [9.948, 10.167, 6.019], [8.339, 5.241, 7.354], [8.464, 3.611, 5.336], [7.59, 1.493, 8.879], [8.754, 9.728, 11.688], [0.754, 8.902, 12.069], [5.113, 8.382, 17.832], [4.161, 2.634, 6.521], [5.199, 0.071, 7.67], [8.218, 5.172, 5.735], [0.951, 0.298, 6.016], [2.693, 2.35, 5.849], [10.4, 7.28, 5.736], [2.547, 5.174, 7.28], [3.906, 0.121, 8.648], [10.234, 8.595, 9.812], [8.208, 7.57, 8.636], [5.4, 6.366, 7.202], [3.919, 6.022, 5.152], [6.625, 0.3, 8.377], [1.715, 1.569, 8.178], [3.142, 1.908, 10.573], [4.995, 1.237, 6.543], [9.597, 8.398, 8.367], [3.162, 4.442, 8.607], [3.12, 7.67, 7.08], [1.366, 6.71, 5.335], [5.357, 6.902, 12.861], [2.69, 6.044, 15.635], [1.587, 10.169, 23.593], [1.588, 6.672, 23.597], [2.273, 8.186, 18.532], [3.97, 4.782, 19.322], [1.585, 3.169, 23.593], [6.364, 10.04, 17.604], [10.311, 6.717, 19.731], [4.276, 1.387, 19.478], [9.979, 5.977, 15.389], [10.122, 4.659, 17.749], [3.016, 2.634, 18.498], [1.927, 8.871, 14.765], [3.992, 4.922, 21.584], [4.906, 6.662, 19.879], [9.241, 4.927, 21.582], [2.737, 8.42, 23.169], [5.405, 10.143, 19.87], [10.26, 10.081, 19.967], [9.245, 8.419, 21.584], [2.154, 5.039, 18.656], [2.734, 1.42, 23.166], [6.512, 1.422, 21.78], [8.565, 6.73, 14.125], [0.151, 10.17, 22.064], [5.402, 6.671, 22.068], [3.938, 8.583, 19.453], [9.151, 8.287, 19.394], [9.238, 1.426, 21.581], [1.267, 4.922, 21.779], [9.278, 10.174, 23.532], [9.276, 3.174, 23.533], [8.013, 3.124, 19.543], [9.28, 6.671, 23.539], [8.74, 8.73, 14.496], [10.286, 8.805, 17.645], [1.288, 10.044, 18.386], [8.92, 4.892, 19.456], [6.516, 4.923, 21.778], [1.669, 3.021, 16.206], [0.098, 1.399, 18.06], [8.014, 10.888, 18.343], [3.988, 1.421, 21.583], [6.839, 6.671, 23.596], [4.029, 10.172, 23.541], [3.459, 0.759, 14.725], [3.367, 1.9, 16.386], [7.983, 1.422, 23.165], [2.843, 10.415, 19.645], [4.029, 6.669, 23.537], [7.988, 8.42, 23.167], [1.272, 8.421, 21.777], [2.734, 4.919, 23.167], [6.835, 3.173, 23.594], [6.519, 8.42, 21.779], [5.398, 3.172, 22.067], [6.838, 10.17, 23.594], [9.156, 1.557, 19.498], [4.934, 1.039, 17.586], [5.4, 10.17, 22.068], [0.052, 3.212, 19.956], [7.651, 8.331, 17.956], [0.149, 3.172, 22.064], [6.898, 10.332, 15.764], [7.986, 4.922, 23.167], [1.263, 1.421, 21.777], [1.079, 3.288, 18.068], [0.151, 6.672, 22.068], [5.087, 3.191, 19.974], [6.462, 6.706, 18.331], [3.994, 8.427, 21.586], [4.025, 3.171, 23.536], [4.494, 5.132, 15.64], [7.741, 6.679, 19.892], [10.442, 2.924, 13.716], [4.937, 5.325, 17.679], [7.648, 5.182, 17.879], [4.599, 5.86, 13.818], [5.976, 0.816, 12.108], [9.058, 2.74, 15.461], [7.266, 5.792, 15.3], [9.344, 10.481, 15.979], [0.643, 0.72, 14.514], [8.628, 4.57, 16.194], [4.006, 2.28, 12.772], [4.539, 8.296, 13.104], [2.444, 7.038, 13.574], [1.051, 6.625, 17.144], [9.135, 5.016, 12.95], [2.158, 10.758, 16.843], [4.342, 3.23, 15.274], [6.581, 9.615, 13.555]]}, "notes_on_the_results": {"known_limit": "Where our DFT code holds a lanthanide's 4f shell in the core, it uses pslibrary's PAW files with an added f projector. That projector was set by agreement with VASP, so a repeat in VASP isn't wholly independent. "}, "run_times": ["melt and quench of 2 cells with the learned potential PET-MAD, 64 runs (164 atoms): 2,229 to 6,141 s each on 4 vCPUs (AMD EPYC, Intel Xeon).", "r²SCAN relaxation in our DFT code, 128 runs (164 atoms): 141 to 1,591 s each on 16 vCPUs (AMD EPYC, Intel Xeon).", "HSE06 single point in our DFT code, 4 runs (164 atoms): 401 to 1,098 s each on 16 vCPUs (AMD EPYC, Intel Xeon)."]}